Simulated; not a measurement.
{"formula": "BiInTaO6", "space_group": "P4_2nm", "property": "Bader charges", "method": {"name": "r²SCAN, with Bader's analysis of the density", "program": "our DFT code", "known_error": "In our tests on over 100 crystals, our DFT code's and VASP's mean charges of an element differed by 0.01 e in the median, and by about 0.3 e at most, in perchlorates, where our DFT code's match a calculation with all the electrons."}, "notes": ["A Bader charge is not an oxidation state: in a salt it's usually smaller, and in an alloy it also counts how the atoms share the space.", "Our own script averages the atoms' charges, and gives any maximum of the density on a bond between two like atoms of a non-metal or metalloid to those atoms.", "Electrons between the atoms, as in an electride, count as an atom's unless the density has a maximum there.", "The values leave out spin–orbit coupling."], "caution": "The crystal's structure or ground state is in some doubt; see the notes after the results.", "structure": {"cell": {"a": 4.886, "c": 9.988}, "sites": [["Bi", "2a", 0, 0, 0], ["In", "2a", 0, 0, 0.3275], ["Ta", "2a", 0, 0, 0.667], ["O", "4c", 0.1814, 0.1814, 0.5045], ["O", "4c", 0.1923, 0.1923, 0.8088], ["O", "4c", 0.2103, 0.2103, 0.1648]], "relaxed_in": "r²SCAN", "starting_structure": "a calculated one from the Alexandria database"}, "values": {"mean_charges_e": {"Bi": 2.27, "In": 2.04, "Ta": 3.03, "O": -1.22}, "mean_basin_volumes_Å3": {"Bi": 15.4, "In": 11.6, "Ta": 9.2, "O": 13.8}}, "ground_state": {"method": "r²SCAN", "program": "our DFT code", "energy_above_hull_meV_per_atom": 99, "magnetic_order": "none"}, "notes_on_the_results": {"notes": ["The remaining notes are on the crystal's structure and ground state.", "By the formula's charges, its Bi has a partly filled s shell, so in the real crystal those ions may split into two valences and open a gap. In our tests BaBiO₃, SrBiO₃ and BiO₂ were metals with one Bi site, but had gaps in lower forms with two."]}, "run_times": {"this_property": ["Our DFT code, r²SCAN single point with Bader charges (18 atoms, 384 k-points): 45 s on 4 vCPUs (AMD EPYC)."]}}